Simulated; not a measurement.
{"formula": "Ag5Ga4Sn", "space_group": "C2/m", "property": "electric field gradients and quadrupole couplings", "method": {"name": "r²SCAN", "program": "dft", "known_error": "In our tests on 74 crystals, 83 quadrupole couplings of various elements lay typically 10% from the measured ones, and within 25% four times in five, though small ones can be far off."}, "notes": ["The gradients are for atoms at rest. Vzz is the tensor's principal value of largest size. A coupling is the size of eQVzz/h, for the isotope's tabulated quadrupole moment Q (Stone, IAEA, INDC(NDS)-0833, 2021). A site's number counts its element's sites in the structure's order.", "Spin–orbit coupling is left out, which can move the gradients at and beside Sn. In our tests it moved some heavy elements' by next to nothing, and Bi's in Bi₂Se₃ by over half.", "The remaining notes are on the crystal's structure and ground state.", "r²SCAN puts grey tin, the reference for Sn, about 0.1 eV per atom too far below white tin, the metal (against the real difference in Mehl et al., arXiv:2010.07168). So a metal's formation energy can be about 0.1 eV too high for each Sn atom, as our fit to measured intermetallics also finds, with a wide scatter. That changes its energy above the hull only where elemental Sn is a competing phase."], "caution": "Some of these results are doubtful; see the notes after them.", "structure": {"cell": {"a": 15.054, "b": 3.056, "c": 8.475, "beta": 110.71}, "sites": [["Ag", "2a", 0, 0, 0], ["Ag", "4i", 0.2148, 0, 0.1172], ["Ag", "4i", 0.3929, 0, 0.707], ["Ga", "4i", 0.2011, 0, 0.5955], ["Ga", "4i", 0.4027, 0, 0.1601], ["Sn", "2c", 0, 0, 0.5]], "relaxed_in": "r²SCAN", "starting_structure": "a calculated one from the Alexandria database"}, "values": {"sites": {"Ag1": {"Vzz_1e21_V_per_m2": -1.61, "asymmetry": 0.32}, "Ag2": {"Vzz_1e21_V_per_m2": 1.44, "asymmetry": 0.71}, "Ag3": {"Vzz_1e21_V_per_m2": -3.05, "asymmetry": 0.09}, "Ga1": {"Vzz_1e21_V_per_m2": -5.16, "asymmetry": 0.09, "Vzz_axis": "at 30° to its shortest bond (to Ag)", "isotope": "69Ga", "quadrupole_coupling_size_MHz": 21.3, "highest_NQR_line_MHz": 10.7}, "Ga2": {"Vzz_1e21_V_per_m2": -4.01, "asymmetry": 0.11, "Vzz_axis": "towards a neighbouring Ag", "isotope": "69Ga", "quadrupole_coupling_size_MHz": 16.6, "highest_NQR_line_MHz": 8.32}, "Sn": {"Vzz_1e21_V_per_m2": -10.4, "asymmetry": 0.64}}}, "ground_state": {"method": "r²SCAN", "program": "dft", "energy_above_hull_meV_per_atom": 97, "magnetic_order": "none"}, "notes_on_the_results": {"notes": ["By Löwdin's projections, Ga1's p orbital along the axis of Vzz holds 0.87 electrons, and the two across it 0.65 each on average; Ga2's p orbital along the axis of Vzz holds 0.88 electrons, and the two across it 0.70 each on average. These counts move charge from anions to cations, so they compare only between sites with like neighbours, and to about 0.03 electron. In our tests such counts followed large changes of a gradient, but not always those of about 10%.", "At Ag1, Ag2, Ag3 and Sn, a coarser mesh of k-points may change the gradient by up to a quarter, or by 0.04 × 10²¹ V/m² where it is small."]}, "run_times": {"this_property": ["r²SCAN single point with electric field gradients, 2 runs (10 atoms): 22 s (1,152 k-points) and 68 s (2,400 k-points) on 16 vCPUs.", "r²SCAN single point (10 atoms, 540 k-points): 20 s on 16 vCPUs (AMD EPYC).", "Together these used 29 vCPU-minutes."]}}